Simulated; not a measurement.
{"formula": "TiTaFe2", "space_group": "P4/mmm", "property": "optical response and colour of a metal", "method": {"name": "r²SCAN", "program": "dft", "known_error": "In our tests on 21 metals, its reflectance near 633 nm missed the measured one by 4 percentage points in the median, but by 19 to 28 in copper, TiN and AuAl₂, and in an earlier test by 38 in VN."}, "notes": ["The spectrum is that of independent particles, without local fields or spin–orbit coupling. The free electrons' damping isn't calculated, but taken as 0.1 eV. The transitions between bands are smeared by 0.1 eV, and their lifetimes, which would smooth peaks and dips, are left out.", "A reflectance is a flat surface's at normal incidence, and the colour is that of its mirror reflection in daylight. They and ε are means over polarisations. The film is free-standing and has that mean ε, and the sunlight is AM1.5G. The sphere is far smaller than the wavelength, and a value for a range is a mean over photon energy. The dip is the lowest clear local minimum from 390 to 750 nm, and its place is only rough.", "These are the figures of the magnetic order that is given, and can change much with that order. The plasma energy and colour can be far off if the moments are false.", "The lowest plasmon is taken as the first energy at which ε₁ rises through zero with an ε₂ under 2, or under 5 if that zero is sharp. The strongest peak of energy loss can lie far higher. Over 8 eV ε₁ often grazes zero, so the plasmon can be many eV wide, and another zero could have counted. Its energy hasn't been tested against measurement.", "The remaining notes are on the crystal's structure and ground state.", "r²SCAN puts the magnetic metals Cr, Fe and Co too low in energy beside many of their compounds, so one that has been made can seem unstable, most of all where that element is among its competing phases.", "r²SCAN can give a metal moments that are too large, or that the real one lacks, and can choose the wrong order."], "caution": "The crystal's structure or ground state is in some doubt; see the notes after the results.", "values": {"unscreened_plasma_energy_of_free_electrons_eV": 4.84, "polarisation_of_plasmon_and_onset": "none, as they are those of the mean ε", "lowest_plasmon_eV": 16.85, "interband_onset_eV": null, "reflectance_percent": {"450 nm": 52, "550 nm": 52, "633 nm": 56, "650 nm": 56}, "permittivity_at_633_nm": {"ε1": 4.9, "ε2": 27}, "dip_in_reflectance": {"wavelength_nm": 510, "reflectance_percent": 51}, "interband_ε2": {"0.5 eV": 18, "0.75 eV": 18, "1 eV": 21, "1.25 eV": 24, "1.5 eV": 27, "2 eV": 26, "3 eV": 22, "5 eV": 14}, "colour_CIELAB": {"L*": 78, "a*": 2, "b*": 1, "C*": 2}, "sunlight_absorbed_by_an_opaque_piece_percent": 44, "daylight_through_a_10_nm_film_percent": 19, "width_of_hyperbolic_range_eV": 0.0, "absorption_of_a_small_sphere_in_water_um2_per_um3": {"400 to 700 nm": 10, "700 to 1350 nm": 4.4}, "mean_interband_ε2_from_800_to_2500_nm": 21}, "structure": {"cell": {"a": 3.021, "c": 6.039}, "sites": [["Ti", "1a", 0, 0, 0], ["Ta", "1b", 0, 0, 0.5], ["Fe", "2h", 0.5, 0.5, 0.2483]], "relaxed_in": "r²SCAN", "starting_structure": "a calculated one from the Alexandria database"}, "ground_state": {"method": "r²SCAN", "program": "dft", "energy_above_hull_meV_per_atom": 35, "magnetic_order": "ferrimagnetic"}, "notes_on_the_results": {"notes": ["The free electrons' plasma energy is 4.84 eV (4.8 across c and 4.9 along c). The mean ε₁ first rises through zero at 0.90 eV, but with an ε₂ of 23 that is too damped to count as a plasmon. The lowest zero that is sharp, or has little loss, is the plasmon at 16.85 eV.", "Up to 8 eV, the mean ε₂ of the transitions between bands has a local peak of 29 at 1.7 eV. It is already over 1 at 0.3 eV, the lowest energy that is looked at, so no onset is given. A clear window, in which it stays under 1 just above the plasmon, is looked for only where the plasmon lies under 5 eV.", "The absorption of a small sphere of it in water has no strong, clear peak between 0.5 and 5 eV, but rises to 38 μm² per μm³ by 5 eV. The sphere's plasmon needs ε₁ near −3.5 and a small ε₂.", "From 3.40 eV to 3.52 eV, ε₁ is negative for one polarisation and positive for another. But to count as hyperbolic it has to be larger in size than ε₂ in both, and no such range is 0.05 eV wide. Within that stretch it comes nearest at 3.47 eV, where ε is −1.5 + 22i across c and 1.8 + 24i along c.", "The remaining notes are on the crystal's structure and ground state.", "Another structure of this formula, one from the Materials Project in space group Fm-3m, lies 6 meV per atom below the crystal."]}, "run_times": {"this_property": ["r²SCAN single point with independent-particle optics (4 atoms, 3,888 k-points, 70 bands, k·p interpolation between the k-points, spin-polarised): 2.2 min on 4 vCPUs (Intel Xeon)."]}}